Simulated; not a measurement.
{"material": "amorphous SiO₂/largely crystalline HfO₂ with an oxide layer of 75% Li and 25% Eu", "family": "dipole layers between amorphous silica and largely crystalline hafnia", "design": {"dopant": "Li", "codopant": "Eu", "share": 25}, "added_cations_1e14_per_cm2": {"Eu": 1.81, "Li": 5.44}, "method": "Learned potentials made this structure. NEP89 quenched the two films, and PET-MAD relaxed them, and then, with every mass set to 25 u, melted the middle of the stack at 5000 K, held it at 3200 K for 4.5 ps, cooled it to 1400 K in 9 ps and then to 100 K, and relaxed it. r²SCAN in VASP at 420 eV (PAW, Γ point, dipole correction) then relaxed it for up to 12 steps, towards 0.12 eV/Å. Atoms tagged 0 stayed where the potentials put them, and those tagged 2 moved as one body. A threshold shift is the vacuum step of a blank, which is the same stack with a layer of HfO₂, less this stack's. The learned potential is poor for open 4f shells, so it melted Y in place of Eu, and only the DFT relaxation tells the two apart. There Eu is trivalent, with its 4f electrons held in the core, so their levels are left out of the gap. Our DFT code has no PAW file of Eu, Gd or Yb with 4f in the core, so VASP calculated these cells. The undoped ones are our DFT code's.", "check_against_measurements": "This method missed its check: for six elements, differences between mean shifts were 0.32 V off, where 0.25 was allowed and predicting no change gives 0.44. That supports a large change's direction, and not its size. The other quantities are unchecked. No measured shift was compared for Eu. No measured shift was compared for Li.", "limits": "There is no silicon channel, gate metal or fixed charge, and the layer was put at the interface by hand. The potentials have no explicit long-range electrostatics. PET-MAD's energies favour large dipoles more than r²SCAN's do, so it probably exaggerates differences between layers. The slab's free faces can set its gap. The melt's height is fixed by an assumed volume for each oxide, which the added thickness mostly repeats.", "note": "This is one small glass. Its step scatters from glass to glass by 0.6 to 1.2 V, depending on the layer, so only the mean of many is a prediction. A state's shares are of its weight inside VASP's PAW spheres, and another division would give other shares.", "zero_of_the_shifts": "The blank only adds HfO₂ to HfO₂, which should shift nothing, yet its vacuum step lies 0.26 ± 0.05 V from that of the stack with no layer, for an unknown cause. So the zero of these shifts is unsure by about that much, and those from the blank were mostly more negative than the measured ones.", "threshold_shift_of_all_cells_V": {"mean": -0.708, "standard_error": 0.075, "cells": 128, "mean_from_the_stack_with_no_layer": -0.443}, "r2SCAN": {"vacuum_step_hafnia_less_silica_eV": 0.143, "slab_gap_eV": 3.853, "highest_filled_state_shares": {"O": 0.94, "Si": 0.0, "Hf": 0.06, "Li": 0.0, "Eu": 0.0}, "lowest_empty_state_shares": {"O": 0.14, "Si": 0.0, "Hf": 0.86, "Li": 0.0, "Eu": 0.0}, "threshold_shift_V": -1.824, "largest_force_left_eV_per_angstrom": 0.09, "dopants": {"Eu": {"effective_coordination_number": 5.25, "oxygen_bond_angstrom": 2.302, "share_of_its_oxygens_on_Si": 0.83, "share_of_its_oxygens_on_Hf": 0.42}, "Li": {"effective_coordination_number": 3.25, "oxygen_bond_angstrom": 1.957, "share_of_its_oxygens_on_Si": 0.85, "share_of_its_oxygens_on_Hf": 0.35}}, "Si_O_Si_bridges": 38, "oxygens_on_one_Si": 20, "O_O_bonds": 0}, "structure_from_the_learned_potentials": {"cell_angstrom": [10.5, 10.5, 28.0], "elements": "O O Si O O Si O Si Si O O O Si O O O O O O O O O O Si O O O O O Si Si O Si Si O O O O Si O O O O Si Si O Si Si Si O O Si Si O Si O O O Si O O O Si O Si O O Si O O O Si O O Hf O O O Hf O Hf O O O O O O Hf O O Hf O O O O O Hf O Hf O Hf O Hf O Hf Hf O Hf Hf Hf O Hf O O Hf O O Hf O Hf O Hf O O O O O O O O Hf Hf O Hf O O O O Hf O Hf O O O Li O O Li O Eu Li Li O Li Eu O Li O", "tags": "10111001000001111011110001100110010111100010001010000010110100100001101012122121121112211211112112221122221222212121212211221221111211122221121211111111111111", "positions_angstrom": [[6.662, 7.122, 11.099], [4.267, 9.809, 8.784], [3.081, 1.319, 11.554], [8.346, 1.613, 15.586], [2.534, 0.923, 10.059], [1.011, 0.326, 6.737], [6.202, 9.382, 6.864], [5.831, 0.932, 12.435], [4.406, 6.244, 7.206], [1.91, 1.123, 5.636], [3.037, 5.492, 7.596], [6.726, 3.792, 5.176], [10.164, 8.204, 6.624], [0.941, 6.299, 10.081], [8.456, 9.014, 13.876], [3.449, 2.914, 11.295], [8.695, 3.655, 11.362], [7.624, 4.59, 7.594], [2.357, 8.769, 10.277], [6.996, 1.748, 11.542], [8.027, 3.201, 17.595], [4.562, 0.682, 11.492], [8.337, 10.475, 7.854], [10.288, 6.881, 9.166], [7.386, 8.302, 8.903], [2.121, 3.876, 9.373], [8.558, 9.176, 11.265], [5.408, 3.419, 7.458], [9.9, 5.67, 8.16], [4.729, 9.18, 15.803], [6.845, 8.822, 13.788], [10.489, 1.35, 7.442], [3.357, 1.663, 6.162], [2.605, 4.277, 10.912], [8.288, 2.269, 6.523], [1.279, 4.143, 11.868], [3.406, 5.632, 11.13], [0.284, 2.986, 16.892], [7.834, 7.942, 10.438], [9.252, 4.658, 5.672], [2.946, 2.609, 7.443], [0.332, 9.541, 6.011], [2.178, 0.808, 12.745], [2.288, 4.052, 7.772], [7.985, 3.82, 6.204], [8.599, 2.178, 9.158], [7.744, 2.766, 10.452], [4.647, 9.438, 7.243], [2.713, 9.96, 9.332], [0.233, 6.815, 5.989], [1.908, 10.267, 7.961], [6.268, 4.406, 8.447], [8.918, 1.454, 7.761], [4.84, 5.424, 5.84], [7.342, 1.943, 16.863], [10.433, 8.205, 8.238], [6.282, 9.36, 15.231], [6.476, 3.676, 9.851], [7.622, 9.087, 7.518], [9.078, 6.904, 10.242], [4.16, 0.255, 6.39], [5.475, 5.844, 8.414], [9.366, 9.682, 12.635], [4.175, 7.852, 6.996], [10.364, 5.351, 6.628], [8.543, 8.26, 6.465], [1.026, 4.237, 6.771], [1.275, 4.113, 13.562], [1.542, 5.683, 13.864], [4.233, 2.712, 5.246], [9.394, 0.78, 12.834], [5.255, 3.833, 5.861], [1.457, 8.39, 15.673], [6.758, 0.88, 22.763], [4.74, 2.812, 18.497], [6.761, 4.38, 22.773], [1.506, 0.878, 22.764], [5.759, 2.358, 16.665], [2.802, 9.621, 22.395], [6.454, 7.273, 13.699], [6.718, 6.276, 18.657], [9.528, 2.628, 21.004], [5.312, 1.012, 19.196], [7.527, 0.528, 17.651], [5.467, 7.795, 19.223], [9.199, 7.88, 22.816], [6.806, 6.127, 20.812], [2.516, 6.869, 15.216], [2.354, 5.913, 16.954], [6.802, 9.63, 20.806], [1.988, 5.848, 18.813], [0.831, 0.65, 15.234], [9.876, 6.139, 16.338], [7.71, 8.227, 18.127], [6.807, 2.637, 20.81], [2.872, 8.075, 13.488], [9.482, 4.54, 17.405], [1.554, 6.124, 20.812], [2.804, 2.624, 22.398], [6.758, 7.881, 22.765], [6.306, 9.655, 18.657], [8.682, 5.895, 18.631], [8.054, 9.627, 22.39], [4.274, 9.623, 21.004], [0.14, 0.878, 21.29], [8.055, 2.626, 22.394], [6.742, 5.847, 16.725], [8.055, 6.127, 22.397], [2.803, 6.122, 22.399], [0.14, 7.877, 21.291], [3.948, 7.874, 22.822], [4.073, 2.58, 15.152], [3.952, 4.373, 22.824], [0.501, 1.02, 18.622], [5.388, 7.875, 21.294], [0.573, 7.453, 18.925], [4.277, 6.125, 21.011], [10.134, 0.869, 16.72], [1.506, 7.874, 22.767], [0.143, 4.378, 21.294], [3.046, 4.053, 19.018], [9.624, 7.669, 17.583], [9.199, 0.875, 22.815], [9.526, 9.628, 20.998], [2.434, 3.13, 14.158], [3.947, 0.869, 22.817], [1.557, 2.634, 20.811], [9.638, 9.479, 16.751], [0.457, 4.47, 18.971], [4.472, 4.479, 15.161], [6.0, 5.739, 14.981], [5.394, 4.377, 21.298], [5.659, 4.488, 19.089], [1.548, 2.695, 18.408], [10.357, 3.453, 13.9], [4.279, 2.627, 21.01], [1.553, 9.625, 20.808], [9.202, 4.375, 22.818], [5.388, 0.875, 21.292], [0.366, 9.016, 12.774], [1.902, 9.726, 14.207], [1.51, 4.377, 22.772], [6.316, 9.923, 12.727], [9.527, 6.127, 21.008], [7.94, 9.822, 16.001], [4.431, 7.559, 15.629], [3.205, 2.337, 17.142], [5.012, 6.533, 10.587], [5.468, 1.843, 13.735], [8.376, 2.768, 13.482], [10.196, 4.68, 10.805], [7.276, 5.967, 12.463], [4.875, 9.595, 17.331], [3.668, 2.246, 9.255], [1.83, 7.343, 11.766], [7.191, 4.599, 13.93], [0.542, 1.586, 13.564], [3.737, 10.241, 15.053]]}, "structure_after_r2SCAN": {"cell_angstrom": [10.5, 10.5, 28.0], "elements": "O O Si O O Si O Si Si O O O Si O O O O O O O O O O Si O O O O O Si Si O Si Si O O O O Si O O O O Si Si O Si Si Si O O Si Si O Si O O O Si O O O Si O Si O O Si O O O Si O O Hf O O O Hf O Hf O O O O O O Hf O O Hf O O O O O Hf O Hf O Hf O Hf O Hf Hf O Hf Hf Hf O Hf O O Hf O O Hf O Hf O Hf O O O O O O O O Hf Hf O Hf O O O O Hf O Hf O O O Li O O Li O Eu Li Li O Li Eu O Li O", "tags": "10111001000001111011110001100110010111100010001010000010110100100001101012122121121112211211112112221122221222212121212211221221111211122221121211111111111111", "positions_angstrom": [[6.701, 7.263, 11.15], [4.267, 9.809, 8.784], [3.206, 1.402, 11.548], [8.624, 1.824, 15.576], [2.651, 0.968, 10.06], [1.011, 0.326, 6.737], [6.202, 9.382, 6.864], [5.953, 1.082, 12.487], [4.406, 6.244, 7.206], [1.91, 1.123, 5.636], [3.037, 5.492, 7.596], [6.726, 3.792, 5.176], [10.164, 8.204, 6.624], [0.963, 6.299, 10.058], [8.674, 9.266, 13.913], [3.57, 2.987, 11.233], [8.8, 3.772, 11.287], [7.624, 4.59, 7.594], [2.326, 8.818, 10.264], [7.095, 1.87, 11.564], [8.44, 3.433, 17.564], [4.684, 0.768, 11.557], [8.337, 10.475, 7.854], [10.288, 6.881, 9.166], [7.386, 8.302, 8.903], [2.159, 3.892, 9.378], [8.682, 9.244, 11.27], [5.408, 3.419, 7.458], [9.9, 5.67, 8.16], [4.96, 9.378, 15.84], [7.07, 9.042, 13.858], [10.489, 1.35, 7.442], [3.357, 1.663, 6.162], [2.72, 4.352, 10.88], [8.288, 2.269, 6.523], [1.446, 4.266, 11.901], [3.527, 5.707, 11.027], [0.664, 3.257, 16.874], [7.889, 8.032, 10.457], [9.252, 4.658, 5.672], [2.946, 2.609, 7.443], [0.332, 9.541, 6.011], [2.289, 0.934, 12.739], [2.288, 4.052, 7.772], [7.985, 3.82, 6.204], [8.599, 2.178, 9.158], [7.821, 2.847, 10.448], [4.647, 9.438, 7.243], [2.726, 10.0, 9.334], [0.233, 6.815, 5.989], [1.908, 10.267, 7.961], [6.268, 4.406, 8.447], [8.918, 1.454, 7.761], [4.84, 5.424, 5.84], [7.655, 2.209, 16.868], [10.433, 8.205, 8.238], [6.522, 9.589, 15.297], [6.518, 3.716, 9.856], [7.622, 9.087, 7.518], [9.094, 6.953, 10.248], [4.16, 0.255, 6.39], [5.475, 5.844, 8.414], [9.539, 9.836, 12.598], [4.175, 7.852, 6.996], [10.364, 5.351, 6.628], [8.543, 8.26, 6.465], [1.026, 4.237, 6.771], [1.483, 4.236, 13.6], [1.768, 5.804, 13.898], [4.233, 2.712, 5.246], [9.581, 0.939, 12.703], [5.255, 3.833, 5.861], [1.657, 8.532, 15.661], [7.144, 1.177, 22.72], [5.079, 3.112, 18.523], [7.147, 4.677, 22.729], [1.893, 1.175, 22.72], [6.09, 2.686, 16.672], [3.188, 9.918, 22.351], [6.72, 7.49, 13.76], [7.096, 6.562, 18.636], [9.914, 2.925, 20.96], [5.658, 1.293, 19.166], [7.813, 0.791, 17.654], [5.832, 8.063, 19.202], [9.586, 8.177, 22.772], [7.192, 6.424, 20.768], [2.758, 7.039, 15.194], [2.648, 6.119, 16.928], [7.189, 9.927, 20.762], [2.336, 6.143, 18.794], [1.069, 0.835, 15.232], [10.195, 6.384, 16.279], [8.017, 8.484, 18.033], [7.193, 2.934, 20.766], [3.046, 8.224, 13.474], [9.864, 4.804, 17.381], [1.941, 6.421, 20.768], [3.191, 2.921, 22.354], [7.145, 8.178, 22.721], [6.6, 9.919, 18.628], [9.047, 6.174, 18.569], [8.44, 9.924, 22.346], [4.661, 9.92, 20.96], [0.527, 1.175, 21.246], [8.441, 2.923, 22.35], [7.007, 6.041, 16.732], [8.441, 6.424, 22.353], [3.19, 6.419, 22.355], [0.526, 8.174, 21.247], [4.334, 8.171, 22.778], [4.313, 2.859, 15.202], [4.339, 4.669, 22.78], [0.81, 1.342, 18.639], [5.775, 8.171, 21.25], [0.914, 7.719, 18.864], [4.663, 6.422, 20.967], [10.434, 1.16, 16.75], [1.893, 8.171, 22.723], [0.53, 4.674, 21.25], [3.4, 4.352, 18.987], [9.968, 7.927, 17.523], [9.585, 1.172, 22.771], [9.912, 9.925, 20.954], [2.675, 3.279, 14.166], [4.333, 1.166, 22.773], [1.943, 2.931, 20.767], [9.963, 9.781, 16.808], [0.818, 4.758, 18.946], [4.655, 4.757, 15.156], [6.212, 5.986, 15.023], [5.78, 4.674, 21.254], [6.028, 4.765, 19.068], [1.898, 2.986, 18.41], [10.551, 3.598, 13.923], [4.666, 2.924, 20.966], [1.939, 9.922, 20.764], [9.589, 4.672, 22.774], [5.775, 1.172, 21.248], [0.521, 9.15, 12.775], [2.1, 9.882, 14.229], [1.896, 4.674, 22.728], [6.491, 10.099, 12.789], [9.913, 6.424, 20.964], [8.248, 10.066, 16.026], [4.67, 7.755, 15.629], [3.542, 2.602, 17.145], [5.104, 6.632, 10.544], [5.642, 2.031, 13.772], [8.504, 2.948, 13.488], [10.349, 4.711, 10.811], [7.406, 6.158, 12.496], [5.104, 9.821, 17.362], [3.688, 2.331, 9.242], [1.862, 7.397, 11.818], [7.345, 4.823, 13.93], [0.678, 1.701, 13.534], [3.932, 10.359, 15.039]]}, "run_times": ["melt and quench of 2 cells with the learned potential PET-MAD, 64 runs (158 atoms): 2,385 to 8,023 s each on 4 vCPUs (AMD EPYC, Intel Xeon).", "r²SCAN relaxation in VASP, 128 runs (158 atoms): 841 to 3,343 s each on 16 vCPUs (AMD EPYC, Intel Xeon).", "HSE06 single point in VASP, 4 runs (158 atoms): 1,158 to 1,667 s each on 16 vCPUs (AMD EPYC, Intel Xeon)."]}